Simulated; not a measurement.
{"series": "A free film of a compound in the phase rutile (P4₂/mnm) with (100) faces, 6 layers of cations thick, in a 2×2 cell, at its crystal's own lattice, with 5 × (H2O taken up) on each face of the cell", "what_changes": "the compound", "about": "These values are gathered from the members' own records, and the series may have further members that aren't given here. A pair of members is compared in the methods that have both. The methods disagree on it if two put it in opposite orders, each by more than any stated margin, and it's otherwise too close to tell if one is within that margin. Signs are counted likewise. A percentage is null where the mean size is within the margin. Agreement between methods doesn't show that they're right.", "quantities": [{"quantity": "the mean surface energy of its two faces, against free H2O at 0 K, in J/m²", "methods_and_checks": ["Single points, in VASP unless another code is named, on r²SCAN+rVV10 structures that the learned potential PET-MAD searched, at 0 K with static nuclei. One-shot HSE06 is HSE06's energy and levels on r²SCAN+rVV10's orbitals, without self-consistency. r²SCAN+rVV10's adsorption energies of water, with no vibrations, against 10 heats measured on oxides' powders: 39% off on average (our mark is 25%), and 10 are too large in size; the changes between them are 59% off (mark 50%), and 26 of 33 go the right way. This missed our marks. r²SCAN+rVV10's adsorption energies of water and ammonia, with no vibrations, against 6 from thermal desorption off single faces of TiO2 and MgO: 24% off on average (our mark is 25%), and 5 are too large in size; the changes between them are 40% off (mark 50%), and 6 of 6 go the right way. This met our marks. r²SCAN+rVV10's surface energies with water, against 7 measured on powders: 62% off on average (our mark is 25%), and 0 are too large in size; the changes between them are 92% off (mark 50%), and 13 of 17 go the right way. This missed our marks. A search with twice the effort, from another seed, found a lower form, by over 0.02 J/m², in 3 of 34 films with an ending or moved ions that keep their phase. The largest gain was 0.09 J/m², or 8% of their mean surface energy. The records give the forms so found, but a film with no such start may have missed as much."], "members": [{"member": "TiO2", "note": "Some of its molecules are on no cation, and its levels depend on how those are turned, so they aren't compared.", "r²SCAN+rVV10": -0.469, "r²SCAN": -0.483, "PBEsol": -0.58, "LDA": -0.904, "one-shot HSE06": -0.343}, {"member": "GeO2", "note": "Some of its molecules are on no cation, and its levels depend on how those are turned, so they aren't compared.", "r²SCAN+rVV10": -0.365, "r²SCAN": -0.376, "PBEsol": -0.53, "LDA": -0.965, "one-shot HSE06": -0.229}], "agreement": {"margin": 0.02, "all methods": {"on_each_member's_sign": {"agree": 2, "disagree": 0}, "on_each_pair's_order": {"agree": 0, "disagree": 1}}, "r²SCAN against r²SCAN+rVV10": {"on_each_member's_sign": {"agree": 2, "disagree": 0}, "on_each_pair's_order": {"agree": 1, "disagree": 0}, "mean_difference": -0.0125, "mean_absolute_difference_as_percent_of_the_mean_size": 3.0, "mean_absolute_difference_in_changes_between_members_as_percent_of_their_mean_size": 2.9}, "PBEsol against r²SCAN+rVV10": {"on_each_member's_sign": {"agree": 2, "disagree": 0}, "on_each_pair's_order": {"agree": 1, "disagree": 0}, "mean_difference": -0.138, "mean_absolute_difference_as_percent_of_the_mean_size": 33.1, "mean_absolute_difference_in_changes_between_members_as_percent_of_their_mean_size": 51.9}, "LDA against r²SCAN+rVV10": {"on_each_member's_sign": {"agree": 2, "disagree": 0}, "on_each_pair's_order": {"agree": 0, "disagree": 1}, "mean_difference": -0.518, "mean_absolute_difference_as_percent_of_the_mean_size": 124.1, "mean_absolute_difference_in_changes_between_members_as_percent_of_their_mean_size": 158.7}, "one-shot HSE06 against r²SCAN+rVV10": {"on_each_member's_sign": {"agree": 2, "disagree": 0}, "on_each_pair's_order": {"agree": 1, "disagree": 0}, "mean_difference": 0.131, "mean_absolute_difference_as_percent_of_the_mean_size": 31.4, "mean_absolute_difference_in_changes_between_members_as_percent_of_their_mean_size": 9.6}}}, {"quantity": "the film's energy over the compound's usual crystal, against free H2O at 0 K, in meV per cation", "methods_and_checks": ["Single points, in VASP unless another code is named, on r²SCAN+rVV10 structures that the learned potential PET-MAD searched, at 0 K with static nuclei. One-shot HSE06 is HSE06's energy and levels on r²SCAN+rVV10's orbitals, without self-consistency. r²SCAN+rVV10's adsorption energies of water, with no vibrations, against 10 heats measured on oxides' powders: 39% off on average (our mark is 25%), and 10 are too large in size; the changes between them are 59% off (mark 50%), and 26 of 33 go the right way. This missed our marks. r²SCAN+rVV10's adsorption energies of water and ammonia, with no vibrations, against 6 from thermal desorption off single faces of TiO2 and MgO: 24% off on average (our mark is 25%), and 5 are too large in size; the changes between them are 40% off (mark 50%), and 6 of 6 go the right way. This met our marks. r²SCAN+rVV10's surface energies with water, against 7 measured on powders: 62% off on average (our mark is 25%), and 0 are too large in size; the changes between them are 92% off (mark 50%), and 13 of 17 go the right way. This missed our marks. A search with twice the effort, from another seed, found a lower form, by over 0.02 J/m², in 3 of 34 films with an ending or moved ions that keep their phase. The largest gain was 0.09 J/m², or 8% of their mean surface energy. The records give the forms so found, but a film with no such start may have missed as much."], "members": [{"member": "TiO2", "note": "Some of its molecules are on no cation, and its levels depend on how those are turned, so they aren't compared.", "r²SCAN+rVV10": -132.1, "r²SCAN": -135.9, "PBEsol": -163.3, "LDA": -254.3, "one-shot HSE06": -96.5}, {"member": "GeO2", "note": "Some of its molecules are on no cation, and its levels depend on how those are turned, so they aren't compared.", "r²SCAN+rVV10": -96.1, "r²SCAN": -99.0, "PBEsol": -139.5, "LDA": -254.2, "one-shot HSE06": -60.4}], "agreement": {"margin": 3.0, "all methods": {"on_each_member's_sign": {"agree": 2, "disagree": 0}, "on_each_pair's_order": {"agree": 0, "disagree": 0, "too_close_to_tell": 1}}, "r²SCAN against r²SCAN+rVV10": {"on_each_member's_sign": {"agree": 2, "disagree": 0}, "on_each_pair's_order": {"agree": 1, "disagree": 0}, "mean_difference": -3.35, "mean_absolute_difference_as_percent_of_the_mean_size": 2.9, "mean_absolute_difference_in_changes_between_members_as_percent_of_their_mean_size": 2.5}, "PBEsol against r²SCAN+rVV10": {"on_each_member's_sign": {"agree": 2, "disagree": 0}, "on_each_pair's_order": {"agree": 1, "disagree": 0}, "mean_difference": -37.3, "mean_absolute_difference_as_percent_of_the_mean_size": 32.7, "mean_absolute_difference_in_changes_between_members_as_percent_of_their_mean_size": 33.9}, "LDA against r²SCAN+rVV10": {"on_each_member's_sign": {"agree": 2, "disagree": 0}, "on_each_pair's_order": {"agree": 0, "disagree": 0, "too_close_to_tell": 1}, "mean_difference": -140.0, "mean_absolute_difference_as_percent_of_the_mean_size": 122.8, "mean_absolute_difference_in_changes_between_members_as_percent_of_their_mean_size": 99.7}, "one-shot HSE06 against r²SCAN+rVV10": {"on_each_member's_sign": {"agree": 2, "disagree": 0}, "on_each_pair's_order": {"agree": 1, "disagree": 0}, "mean_difference": 35.6, "mean_absolute_difference_as_percent_of_the_mean_size": 31.2, "mean_absolute_difference_in_changes_between_members_as_percent_of_their_mean_size": 0.3}}}, {"quantity": "the energy of the change from the bare film, against free H2O at 0 K, in eV for each (H2O taken up)", "methods_and_checks": ["Single points, in VASP unless another code is named, on r²SCAN+rVV10 structures that the learned potential PET-MAD searched, at 0 K with static nuclei. One-shot HSE06 is HSE06's energy and levels on r²SCAN+rVV10's orbitals, without self-consistency. r²SCAN+rVV10's adsorption energies of water, with no vibrations, against 10 heats measured on oxides' powders: 39% off on average (our mark is 25%), and 10 are too large in size; the changes between them are 59% off (mark 50%), and 26 of 33 go the right way. This missed our marks. r²SCAN+rVV10's adsorption energies of water and ammonia, with no vibrations, against 6 from thermal desorption off single faces of TiO2 and MgO: 24% off on average (our mark is 25%), and 5 are too large in size; the changes between them are 40% off (mark 50%), and 6 of 6 go the right way. This met our marks. r²SCAN+rVV10's surface energies with water, against 7 measured on powders: 62% off on average (our mark is 25%), and 0 are too large in size; the changes between them are 92% off (mark 50%), and 13 of 17 go the right way. This missed our marks. A search with twice the effort, from another seed, found a lower form, by over 0.02 J/m², in 3 of 34 films with an ending or moved ions that keep their phase. The largest gain was 0.09 J/m², or 8% of their mean surface energy. The records give the forms so found, but a film with no such start may have missed as much."], "members": [{"member": "TiO2", "note": "Some of its molecules are on no cation, and its levels depend on how those are turned, so they aren't compared.", "r²SCAN+rVV10": -1.103, "r²SCAN": -0.948, "PBEsol": -0.941, "LDA": -1.335, "one-shot HSE06": -0.739}, {"member": "GeO2", "note": "Some of its molecules are on no cation, and its levels depend on how those are turned, so they aren't compared.", "r²SCAN+rVV10": -1.163, "r²SCAN": -0.992, "PBEsol": -0.989, "LDA": -1.476, "one-shot HSE06": -0.804}], "agreement": {"margin": 0.03, "all methods": {"on_each_member's_sign": {"agree": 2, "disagree": 0}, "on_each_pair's_order": {"agree": 1, "disagree": 0}}, "r²SCAN against r²SCAN+rVV10": {"on_each_member's_sign": {"agree": 2, "disagree": 0}, "on_each_pair's_order": {"agree": 1, "disagree": 0}, "mean_difference": 0.163, "mean_absolute_difference_as_percent_of_the_mean_size": 14.4, "mean_absolute_difference_in_changes_between_members_as_percent_of_their_mean_size": 26.7}, "PBEsol against r²SCAN+rVV10": {"on_each_member's_sign": {"agree": 2, "disagree": 0}, "on_each_pair's_order": {"agree": 1, "disagree": 0}, "mean_difference": 0.168, "mean_absolute_difference_as_percent_of_the_mean_size": 14.8, "mean_absolute_difference_in_changes_between_members_as_percent_of_their_mean_size": 20.0}, "LDA against r²SCAN+rVV10": {"on_each_member's_sign": {"agree": 2, "disagree": 0}, "on_each_pair's_order": {"agree": 1, "disagree": 0}, "mean_difference": -0.272, "mean_absolute_difference_as_percent_of_the_mean_size": 24.1, "mean_absolute_difference_in_changes_between_members_as_percent_of_their_mean_size": 135.0}, "one-shot HSE06 against r²SCAN+rVV10": {"on_each_member's_sign": {"agree": 2, "disagree": 0}, "on_each_pair's_order": {"agree": 1, "disagree": 0}, "mean_difference": 0.361, "mean_absolute_difference_as_percent_of_the_mean_size": 31.9, "mean_absolute_difference_in_changes_between_members_as_percent_of_their_mean_size": 8.3}}}, {"quantity": "the mean surface stress, in N/m", "methods_and_checks": ["Single points, in VASP unless another code is named, on r²SCAN+rVV10 structures that the learned potential PET-MAD searched, at 0 K with static nuclei. One-shot HSE06 is HSE06's energy and levels on r²SCAN+rVV10's orbitals, without self-consistency. It hasn't been checked against measurements. A search with twice the effort, from another seed, found a lower form, by over 0.02 J/m², in 3 of 34 films with an ending or moved ions that keep their phase. The largest gain was 0.09 J/m², or 8% of their mean surface energy. The records give the forms so found, but a film with no such start may have missed as much."], "members": [{"member": "TiO2", "note": "Some of its molecules are on no cation, and its levels depend on how those are turned, so they aren't compared.", "r²SCAN+rVV10": 0.22}, {"member": "GeO2", "note": "Some of its molecules are on no cation, and its levels depend on how those are turned, so they aren't compared.", "r²SCAN+rVV10": -1.55}]}]}